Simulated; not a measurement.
{"formula": "Ti6VGa5", "space_group": "P2/m", "property": "plasma frequency and Fermi velocity", "method": {"name": "r²SCAN", "program": "The DFT code and BoltzTraP2 26.3.1", "known_error": "In our tests on 28 metals, its plasma frequencies missed the measured ones by 13% in the median and were mostly too high, most of all in the magnets Fe and FeSn, at 1.7 and 2.6 times the measured."}, "notes": ["BoltzTraP2 interpolated the bands from 3372 irreducible k-points. The sums over the Fermi surface are at 300 K, without spin–orbit coupling. The plasma frequency is Drude's, unscreened. All electrons are taken to have one mean free path λ, which isn't calculated. Correlations that make electrons heavier are left out.", "These are the figures of the magnetic order that is given, and can change much with that order.", "The remaining notes are on the crystal's structure and ground state.", "r²SCAN can give a metal moments that are too large, or that the real one lacks, and can choose the wrong order."], "structure": {"cell": {"a": 4.804, "b": 5.65, "c": 6.917, "beta": 92.78}, "sites": [["Ti", "2i", 0, 0.2454, 0], ["Ti", "4o", 0.3402, 0.2469, 0.6688], ["V", "1d", 0.5, 0, 0], ["Ga", "1e", 0.5, 0.5, 0], ["Ga", "2m", 0.1708, 0, 0.3274], ["Ga", "2n", 0.1617, 0.5, 0.337]], "relaxed_in": "r²SCAN", "starting_structure": "a calculated one from the Alexandria database"}, "values": {"plasma_frequency_eV": 1.71, "rms_fermi_velocity_1e5_m_per_s": 1.86, "resistivity_times_mean_free_path_1e-16_ohm_m2": 34.6, "lowest_plasma_frequency_eV": 1.19, "highest_plasma_frequency_eV": 2.06, "resistivity_times_mean_free_path_along_best_axis_1e-16_ohm_m2": 25.0, "resistivity_times_mean_free_path_along_worst_axis_1e-16_ohm_m2": 70.3}, "ground_state": {"method": "r²SCAN", "program": "dft", "energy_above_hull_meV_per_atom": 48, "magnetic_order": "antiferromagnetic"}, "notes_on_the_results": {"notes": ["The plasma frequency is 2.06 eV at 12° from [10−1], 1.77 at 22° from the normal to the bc plane and 1.19 along b, with a root mean square of 1.71. On their own k-mesh, these sums have 0.51 states per eV and atom at the Fermi level.", "The resistivity times λ is 25.0 × 10⁻¹⁶ Ω m² at 2° from c, 30.9 at 2° from the normal to the bc plane and 70.3 along b, with a harmonic mean of 34.6."]}, "run_times": {"this_property": ["r²SCAN single point with band energies, 17 runs (24 atoms, 240 k-points, spin-polarised): from 70 s (bands at 72 k-points) to 2.9 min (bands at 482 k-points) on 16 vCPUs (AMD EPYC), summing to 40 min.", "BoltzTraP2, band interpolation and Boltzmann transport, 4 runs (24 atoms, 22 bands): from 6 s (72 irreducible k-points) to 11 s (1,202 irreducible k-points) on 4 vCPUs (AMD EPYC), summing to 32 s.", "BoltzTraP2, band interpolation and Boltzmann transport (24 atoms, 22 bands, 3,372 irreducible k-points): 64 s on 32 vCPUs (AMD EPYC).", "Together these used 11 vCPU-hours."]}}